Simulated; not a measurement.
{"formula": "Cs2HgPb", "space_group": "Cmcm", "property": "orbital make-up of the electronic states", "method": {"name": "r²SCAN, with Löwdin's projections of the states", "program": "our DFT code", "known_error": "In our tests on 61 crystals, our DFT code and VASP agreed within 0.05 eV on a centre and 1 point on a share nine times in ten, but another choice of orbitals often changes a share by 10 to 60% of itself, and typically moves a centre by 0.1 eV, or by 0.3 for an early metal's d and 0.7 for a metal's p."}, "notes": ["Our DFT code projects the states on free atoms' orbitals, made orthogonal by Löwdin's method, and our own script averages over energy, so counts and shares are approximate.", "A shell's centre is the mean energy of the middle 80% of its filled states, over all its element's atoms, and its marks are the means around their 10% and 90% points. Its count includes its share of the bonds, so a formally empty shell has one too.", "Energies are from the valence-band top, and states are counted down to −17 eV. A shell may have gaps between its marks, so its centre is a mean and needn't be a level. Weight in a distant band can pull a mark far out, and the centre too.", "The shares of the highest filled and the lowest empty state are means over any states that are degenerate with them. Those within 0.3 eV can differ, since a flatter band nearby can outweigh that state.", "The empty d shell of Cs isn't projected on, so the other atoms' shares take in part of that weight.", "These states are calculated without spin–orbit coupling, which would split Cs 5p, Hg 5d and Pb 6p.", "The remaining notes are on the crystal's structure and ground state.", "Without spin–orbit coupling, the gap in r²SCAN of a compound of Pb, Bi or Po can be far wider than the real one, as it is in PbTe and Bi₂Te₃."], "caution": "Some of these results are doubtful; see the notes after them.", "values": {"filled_shells": {"Cs 5p": {"electrons_per_atom": 6.0, "centre_eV": -10.41, "lower_mark_eV": -10.7, "upper_mark_eV": -10.1}, "Hg 5d": {"electrons_per_atom": 9.9, "centre_eV": -7.25, "lower_mark_eV": -7.7, "upper_mark_eV": -7.0}, "Pb 6s": {"electrons_per_atom": 1.8, "centre_eV": -7.99, "lower_mark_eV": -9.3, "upper_mark_eV": -4.7}, "Pb 6p": {"electrons_per_atom": 3.7, "centre_eV": -1.03, "lower_mark_eV": -4.4, "upper_mark_eV": -0.2}}, "shares_within_0.3_eV_of_the_valence_band_top_percent": {"Pb 6p": 75, "Hg 5d": 1, "the rest": 23}, "shares_within_0.3_eV_of_the_conduction_band_bottom_percent": {"Pb 6p": 16, "Pb 6s": 2, "the rest": 82}, "shares_of_the_highest_filled_state_percent": {"Pb 6p": 78, "Hg 5d": 2, "the rest": 20}, "shares_of_the_lowest_empty_state_percent": {"Pb 6p": 14, "the rest": 86}}, "structure": {"cell": {"a": 12.171, "b": 8.558, "c": 7.379}, "sites": [["Cs", "8g", 0.1663, 0.3321, 0.25], ["Hg", "4a", 0, 0, 0], ["Pb", "4c", 0, 0.745, 0.25]], "relaxed_in": "r²SCAN", "starting_structure": "a calculated one from the Open Quantum Materials Database"}, "ground_state": {"method": "r²SCAN", "program": "our DFT code", "energy_above_hull_meV_per_atom": 0, "magnetic_order": "none"}, "notes_on_the_results": {"notes": ["The highest energy at which Cs 5p holds most of the states is −10.08 eV, and the next band begins 0.70 eV above that.", "The rest of the states lies in shells that aren't named, such as most elements' outer s, or in no orbital, as between the atoms. At the conduction-band bottom it is so large that the named shells are a poor description. Most metals' empty p shells aren't projected on, so their neighbours' counts and shares take in part of that weight."]}, "run_times": {"this_property": ["Our DFT code, r²SCAN single point with density of states (8 atoms, 4×4×4 k-mesh, 8×8×8 k-mesh for the density of states): 15 s on 16 vCPUs (AMD EPYC)."]}}